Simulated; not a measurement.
{"formula": "SrTiO3", "space_group": "R-3c", "property": "point defect", "of": {"defect": "Li on Sr's site"}, "method": {"name": "r²SCAN supercell at one k-point, searched from several starting structures in PBEsol, corrected for its size, and set against HSE06's band edges", "program": "VASP 6.6.1, with our DFT code for the band edges and the permittivity, and pydefect 0.10.1 for the correction", "known_error": "Twenty-four acceptors' levels were 0.26 eV from measured ones on average, and mostly too deep; formation energies were 0.5 eV off for Schottky and Frenkel pairs, nearly all in halides, and a like calculation of neutral oxygen vacancies was 0.8 eV off."}, "notes": ["Charges from +1 to −1 were calculated, in a supercell of 60 atoms whose images lie 9.6 Å apart. There, at one mean-value k-point, away from Γ, VASP relaxed ten defect structures with PBEsol, and then, with r²SCAN, the best at each charge that the defect held. A relaxation stops, often at its first step in the second functional, once it is predicted to gain under 4 meV more in the first or 8 meV in the second, and that gain is counted. One that runs out of steps may have up to 50 meV left. The size correction (after Kumagai and Oba) uses a static permittivity taken as over 200. In our DFT code's perturbation theory with r²SCAN a polar vibration is imaginary, at 92i cm⁻¹, so the crystal has no static permittivity of its own, and that vibration is taken as real and very soft.", "This Li has no valence electron left to give once the defect's charge is −1, so at +1 the further holes are on the host's atoms. Only the nearest neighbours are listed, so longer bonds may be left out. In such a compound of Ti, HSE06's gap may be too wide as well as too narrow, and the levels' depths err with it. The edges' error also passes into the formation energies of charged states, and of those with a shallow or localised carrier.", "The remaining notes are on the crystal's structure and ground state.", "The gap in r²SCAN is typically 20 to 30% too narrow, by our tests."], "caution": "Some of these results are doubtful; see the notes after them.", "structure": {"cell": {"a": 5.526, "c": 13.518}, "sites": [["Sr", "6a", 0, 0, 0.25], ["Ti", "6b", 0, 0, 0], ["O", "18e", 0.4815, 0, 0.25]], "relaxed_in": "r²SCAN", "starting_structure": "a calculated one from the Open Quantum Materials Database"}, "values": {"host_band_gap_eV": 3.4, "stable_charges": [1, -1], "transition_levels": [{"charges": "+1/-1", "above_valence_band_eV": 0.53, "below_conduction_band_eV": 2.87}], "formation_energy_with_fermi_level_at_valence_band_top_eV": {"+1": 1.73, "-1": 2.8}, "formation_energy_with_fermi_level_in_mid_gap_eV": 1.1, "growth_for_these_energies": {"favours_the_defect": "most", "chemical_potentials_from_elements_at_0_K_eV": {"Li": -3.04, "Sr": -6.13}, "in_equilibrium_with": ["O₂ gas at 1000 K and 1 bar", "solid Li₂TiO₃ from the Materials Project", "solid Li₂SrTi₆O₁₄"]}}, "ground_state": {"method": "r²SCAN", "program": "our DFT code", "energy_above_hull_meV_per_atom": 0, "magnetic_order": "none"}, "notes_on_the_results": {"notes": ["By its imaginary polar vibration the perfect crystal would distort at 0 K, and these numbers are for the undistorted form.", "Aligned by the mean electrostatic potential, HSE06's valence-band top lies 0.70 eV below r²SCAN's, and its conduction-band bottom 0.40 eV above r²SCAN's, whose gap is 2.31 eV with the supercell's settings. Unless it is said below, a deep level stays put while those edges move, so its depth changes by that edge's shift.", "The level (+1/−1) takes more than one electron at once (negative U), and there the charge 0 lies 0.31 eV higher with its hole self-trapped (and its self-interaction taken out).", "At a charge of −1, it has 6 O at 2.05 to 3.03 Å, where Sr had 12 O at 2.66 to 2.87 Å (of which 6 O are now 2.90 to 3.62 Å away), and lies 0.9 Å off the site. At a charge of +1, it has 7 O at 2.06 to 2.81 Å, where Sr had 12 O at 2.66 to 2.87 Å (of which 5 O are now 2.99 to 3.53 Å away), and lies 0.7 Å off the site, and one O atom has moved 1.3 Å off its site, and two O have formed a bond of 1.50 Å.", "The following capture's numbers are only for information, and aren't settled, since one of its two states is never stable. At a charge of 0 the defect can capture an electron from the conduction-band bottom, which frees 3.18 eV. The atoms then move, by 1.7 amu^½ Å in mass-weighted distance, and give 0.83 eV to phonons, so the emission peaks at 2.36 eV. Of that relaxation, 0.34 eV is the correction for the cell's size, mostly for the ions' polarisation beyond it. The motion and its forces are only those within the cell. By the forces that set off that motion, the phonons' mean energy is 62 meV, and so the Huang–Rhys factor is 13. That makes the band 0.53 eV wide at half its height in the cold, and 0.58 eV at 300 K. The two states' parabolas cross 1.7 eV up, which is the classical barrier to capture without light. Any error in HSE06's gap passes into these energies. This capture is at the level (0/−1), 0.22 eV above the valence-band top and 3.18 eV below the conduction-band bottom. That isn't among the levels above, since the state at a charge of 0 misses being stable by 0.31 eV where it comes nearest. In that state the hole traps itself. 53% of its orbital is on one O, with 25% in all on three more O nearby. The first O's 2 bonds to Ti, of 1.91 to 1.94 Å, lengthen by 0.10 Å, and its 3 bonds to Sr, of 2.67 to 2.83 Å, change by between −0.05 and +0.09 Å.", "With the Fermi level at the valence-band top, the formation energy is 2.58 eV at a charge of 0. By these runs that charge is never stable.", "O₂ is taken as no richer than at 1000 K and 1 bar, and all else is at 0 K. With the Fermi level less than 0.60 eV below the conduction-band bottom its energy is below zero, so it would form until it had pushed the Fermi level back."]}, "run_times": {"this_property": ["Our DFT code, r²SCAN single point, 2 runs (10 atoms): 6 s (4×4×4 k-mesh) and 6 s (7×7×7 k-mesh) on 4 vCPUs (AMD EPYC).", "Our DFT code, HSE06 single point (10 atoms, 4×4×4 k-mesh): 10 s on 16 vCPUs (AMD EPYC).", "Our DFT code, r²SCAN single point with band energies (10 atoms, 243 k-points, bands at 4 k-points): 7 s on 4 vCPUs (AMD EPYC).", "Our DFT code, r²SCAN DFPT Γ-point phonons, permittivity and Born charges with their ground state (10 atoms, 5×5×5 k-mesh, further k-points of its own for the field's response): 19 s on 16 vCPUs (AMD EPYC).", "pydefect, finite-size charge corrections, 26 runs: 1 to 4 s each on 4 vCPUs, summing to 80 s.", "Its runs, timed or not, include those on the perfect crystal, and any on an element, but not those behind its hull of competing phases."]}}